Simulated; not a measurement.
{"formula": "NaBaPdH3", "space_group": "P6_3/mmc", "property": "point defect", "of": {"defect": "H vacancy"}, "method": {"name": "DD-RSH-CAM supercell at one k-point, with the atoms held where r²SCAN left them after a search in PBEsol, and corrected for its size", "program": "VASP 6.6.1, with our DFT code for the band gap and the permittivities, and pydefect 0.10.1 for the correction"}, "notes": ["Charges from +3 to −1 were calculated, in a supercell of 72 atoms whose images lie 10.5 Å apart. There, at one mean-value k-point, away from Γ, VASP relaxed nine defect structures with PBEsol, and then, with r²SCAN, the best at each charge that the defect held. A relaxation stops, often at its first step in the second functional, once it is predicted to gain under 4 meV more in the first or 8 meV in the second, and that gain is counted. One that runs out of steps may have up to 50 meV left. The size correction (after Kumagai and Oba) uses a static permittivity of 12.8 to 17.0 by axis.", "VASP then ran DD-RSH-CAM on four of the defect's structures and on the perfect cell, with the atoms held. Those are the states that were stable in r²SCAN or might become so, and the hybrid hasn't tested any other charge. The valence-band top is the perfect cell's highest level, moved by r²SCAN's step from its k-point to the true top, and the gap of 2.9 eV is DD-RSH-CAM's by our DFT code. DD-RSH-CAM's share of exact exchange falls from 100% at short range to 18% at long range, which is the inverse of the crystal's electronic permittivity, and is half way between at 0.4 Å. Where a band edge is made of d levels whose shell isn't full, DD-RSH-CAM's gap can be far too wide: by 1 to 3 eV in the monoxides from MnO to NiO (Liu et al., 2020, J. Phys.: Condens. Matter 32, 015502). In our tests it is 0.7 eV too wide in TiO₂, whose shell is empty, and in LiCoO₂, whose cobalt has no moment, it is 6.5 eV where HSE06 gives 4.2.", "The remaining notes are on the crystal's structure and ground state.", "The gap in r²SCAN is typically 20 to 30% too narrow, by our tests."], "values": {"host_band_gap_eV": 2.91, "stable_charges": null, "transition_levels": [{"charges": "+1/0", "above_valence_band_eV": null, "below_conduction_band_eV": null}, {"charges": "0/-1", "above_valence_band_eV": null, "below_conduction_band_eV": null}]}, "structure": {"cell": {"a": 6.066, "c": 6.055}, "sites": [["Na", "2a", 0, 0, 0], ["Ba", "2c", "1/3", "2/3", 0.25], ["Pd", "2d", "1/3", "2/3", 0.75], ["H", "6h", 0.8312, 0.6624, 0.25]], "relaxed_in": "r²SCAN", "starting_structure": "a measured one from the Crystallography Open Database"}, "ground_state": {"method": "r²SCAN", "program": "our DFT code", "energy_above_hull_meV_per_atom": 0, "magnetic_order": "none"}, "notes_on_the_results": {"notes": ["A charge of +3 isn't counted, since its last carriers are probably the band's own, which only so small a cell holds near the defect.", "As the Fermi level rises through the gap, the defect's charge seems to go from +3 to +1, then 0, then −1. (+3/+1) isn't settled: at a charge of +2, its electron might trap itself in so polar a crystal, and no distortion that would trap it was calculated. Whatever that state's energy, the charges +3 and +1 cross 0.42 eV above the valence-band top and 2.49 eV below the conduction-band bottom. The charge of +1 may not be stable at all, since the state at a charge of +2 may lie lower. (+1/0) isn't settled, and came out 1.71 eV above the valence-band top and 1.20 eV below the conduction-band bottom. (0/−1) isn't settled, and came out 2.36 eV above the valence-band top and 0.56 eV below the conduction-band bottom.", "Counting from the valence-band top, the study from r²SCAN's energies, in HSE06's gap of 2.3 eV, has (+1/0) at 1.32 eV; (0/−1) at 1.86 eV. That puts (+1/0) 1.02 eV and (0/−1) 0.48 eV below HSE06's conduction-band bottom.", "At a charge of +1, its nearest Pd (at first 1.73 Å away) moves about 0.4 Å outwards. At a charge of 0, with one unpaired electron and 57% of the atoms' spin on one Pd and four Ba, its nearest Pd (at first 1.73 Å away) moves about 0.3 Å outwards. At a charge of −1, its nearest Pd (at first 1.73 Å away) moves about 0.1 Å inwards. At a charge of +3, its nearest Pd (at first 1.73 Å away) moves about 0.45 Å outwards."], "on_the_method": {"known_error": "This sort of defect wasn't checked systematically, but donors' levels deeper than 0.1 eV were 0.4 eV from measured ones on average, and anion vacancies' 0.2 eV."}}, "run_times": {"this_property": ["Our DFT code, r²SCAN DFPT permittivity and Born charges with their ground state (12 atoms, 5×5×5 k-mesh, further k-points of its own for the field's response): 19 s on 16 vCPUs (AMD EPYC).", "Our DFT code, RPA@r²SCAN dielectric matrix at one q-point with its ground state (12 atoms, 2×2×2 k-mesh, 805 empty bands, 150 eV screening cutoff): 22 s on 16 vCPUs (Intel Xeon).", "Our DFT code, DD-RSH-CAM single point (12 atoms, 4×4×4 k-mesh): 30 s on 16 vCPUs (Intel Xeon).", "Our DFT code, DD-RSH-CAM's screened stand-in single point with band energies (12 atoms, 4×4×4 k-mesh, bands at 4 k-points): 72 s on 16 vCPUs (Intel Xeon).", "Our DFT code, r²SCAN single point (12 atoms, 4×4×4 k-mesh): 4 s on 4 vCPUs (AMD EPYC).", "Our DFT code, HSE06 single point with band energies (12 atoms, 4×4×4 k-mesh, bands at 4 k-points): 53 s on 16 vCPUs (Intel Xeon).", "Our DFT code, r²SCAN single point with band energies (12 atoms, 5×5×5 k-mesh, bands at 4 k-points): 11 s on 4 vCPUs (Intel Xeon).", "Our DFT code, r²SCAN DFPT Γ-point phonons, permittivity and Born charges with their ground state (12 atoms, 5×5×5 k-mesh, further k-points of its own for the field's response): 29 s on 16 vCPUs (Intel Xeon).", "Our DFT code, r²SCAN DFPT Γ-point phonons with their ground state (12 atoms, 7×7×7 k-mesh): 37 s on 16 vCPUs (Intel Xeon).", "pydefect, finite-size charge corrections, 12 runs: 2 to 3 s each on 4 vCPUs (AMD EPYC), summing to 30 s.", "Its runs, timed or not, include those on the perfect crystal, and the semilocal search for the defect's structures."]}}